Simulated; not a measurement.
{"formula": "Cu2Mg(PO4)2", "space_group": "P1", "property": "relaxed structure and formation energy", "method": {"name": "r²SCAN+U (U = 3 eV on Cu)", "program": "dft", "known_error": "On oxides, oxysalts and halides of mono- and divalent Cu in our tests, each left out of the fit of its elements' energies, it missed measured formation enthalpies by 0.02 eV per atom on average. Its competing phases and elements may have used one too. Put on one zero, their energies agreed within 0.13 meV per atom in nine of ten, but about one magnetic run in fifty ended in another state."}, "notes": ["A learned potential took the relaxation's first steps, and DFT finished it. No distortion of lower symmetry was looked for, except any that an order of spins or orbitals brings, so the crystal may be unstable against one.", "The hull is built from a list of measured and predicted phases of these elements, in the same method. Most of those were relaxed by a learned potential and then loosely by DFT, which in a few left the potential's cell as it was.", "The energies of the metals with a U, and of O₂, F₂ and Cl₂, each have a shift that is fitted to measured formation enthalpies.", "A label such as Cu1 counts that element's sites, in the structure's order.", "The formation energy is relative to Cu's fitted energy, hcp Mg, black P (measured enthalpies usually start from red P or else from white P, which lies higher) and O₂'s fitted energy.", "The relaxed crystal is itself among the listed phases, one from the Materials Project.", "Its gap is called direct or indirect in the zone of the magnetic cell, which is twice as large as the crystal's primitive cell and folds its bands.", "In our tests on ten oxides and oxychlorides of divalent Cu, the gap in r²SCAN with a U missed measured ones by 0.4 eV on average, and was from 1.0 too narrow to 0.4 too wide.", "r²SCAN+U can choose the wrong magnetic order, or give one to a crystal that really has none."], "caution": "Some of these results are doubtful; see the notes after them.", "structure": {"cell": {"a": 4.847, "b": 5.269, "c": 6.296, "alpha": 71.87, "beta": 87.07, "gamma": 68.68}, "sites": [["Cu", "1a", 0, 0, 0], ["Cu", "1a", 0.2823, 0.2273, 0.3097], ["Mg", "1a", 0.5661, 0.4753, 0.622], ["P", "1a", 0.6423, 0.5784, 0.0908], ["P", "1a", 0.9233, 0.8716, 0.5384], ["O", "1a", 0.0469, 0.0015, 0.3123], ["O", "1a", 0.132, 0.5687, 0.6522], ["O", "1a", 0.4336, 0.8825, 0.9731], ["O", "1a", 0.5182, 0.449, 0.3139], ["O", "1a", 0.6139, 0.87, 0.4871], ["O", "1a", 0.67, 0.382, 0.9461], ["O", "1a", 0.8935, 0.0722, 0.6808], ["O", "1a", 0.9507, 0.579, 0.1435]], "relaxed_in": "r²SCAN+U (U = 3 eV on Cu)", "before_relaxation": {"source": "a calculated one from the Materials Project", "space_group": "P1", "cell": {"a": 4.901, "b": 5.331, "c": 6.378, "alpha": 71.82, "beta": 86.98, "gamma": 68.71}, "sites": [["Cu", "1a", 0, 0, 0], ["Cu", "1a", 0.2783, 0.2268, 0.3095], ["Mg", "1a", 0.5597, 0.4692, 0.6241], ["P", "1a", 0.6398, 0.5755, 0.0913], ["P", "1a", 0.9203, 0.8696, 0.538], ["O", "1a", 0.0448, 0.0002, 0.3126], ["O", "1a", 0.127, 0.5679, 0.6514], ["O", "1a", 0.4329, 0.8794, 0.9728], ["O", "1a", 0.5151, 0.449, 0.3134], ["O", "1a", 0.6131, 0.8667, 0.488], ["O", "1a", 0.6651, 0.3805, 0.9467], ["O", "1a", 0.8925, 0.0705, 0.6788], ["O", "1a", 0.9465, 0.5773, 0.1426]]}}, "values": {"formation_energy_eV_per_atom": -2.164, "energy_above_hull_meV_per_atom": 0, "band_gap_eV": 2.12, "gap_is_direct": false, "least_direct_gap_eV": 2.17, "density_g_per_cm3": 3.99, "volume_Å3_per_atom": 10.92, "magnetic_order": "antiferromagnetic", "kind_of_order_is_decided_in_this_method": true, "net_moment_μB_per_formula_unit": 0.0, "dimensions_of_bonding": 3, "is_polar": true, "nearest_neighbours_Å": {"P–O": 1.51, "Cu–O": 1.91, "Mg–O": 1.99}, "neighbours": {"Cu1": "5 O at 1.98 to 2.22 Å", "Cu2": "4 O at 1.91 to 2.01 Å [CuO₄ square]", "Mg": "5 O at 1.99 to 2.08 Å", "P1 and P2": "4 O at 1.51 to 1.57 Å", "O1": "1 P at 1.57 Å and 2 Cu at 1.92 and 1.99 Å", "O2": "1 P at 1.51 Å and 1 Mg at 1.99 Å", "O3": "1 P at 1.52 Å and 1 Cu at 1.98 Å (P–O–Cu 121°)", "O4, O5, O6 and O7": "1 P at 1.55 Å, 1 Cu at 1.91 to 2.01 Å and 1 Mg at 1.99 to 2.08 Å", "O8": "1 P at 1.55 Å and 2 Cu at 1.98 and 2.22 Å"}, "shortest_distances_of_other_pairs_Å": {"Cu–Mg": 3.05, "Cu–Cu": 3.17}, "lowest_mixture_of_other_formulas": [{"formula": "Cu3(PO4)2", "space_group": "P-1", "share_of_atoms": 0.667, "formation_energy_eV_per_atom": -1.772, "structure_is_from": "the Materials Project"}, {"formula": "Mg3(PO4)2", "space_group": "P2_1/c", "share_of_atoms": 0.333, "formation_energy_eV_per_atom": -2.946, "structure_is_from": "the Materials Project"}], "energy_above_that_mixture_meV_per_atom": 0}, "notes_on_the_results": {"notes": ["Learned potentials relaxed some other structures of this formula and put them higher, and DFT didn't calculate them. The nearest is in space group C2, and is estimated to lie about 60 meV per atom higher.", "Occupations of the d shells' natural orbitals, out of 1 for each spin, with U = 3 eV on Cu: Cu1, majority 1.00 × 2, 0.99 × 3 and minority 1.00 × 2, 0.99 × 2, 0.26; Cu2, majority 1.00 × 3, 0.99, 0.98 and minority 1.00 × 3, 0.98, 0.31.", "The electrons with a U may settle in several states, and this is the lowest that a search found in this cell."]}, "run_times": {"relaxation_and_ground_state": ["The learned potential PET-MAD, first guess at the structure, which DFT may not use (13 atoms): 12 s on 4 vCPUs (AMD EPYC).", "r²SCAN+U single point, 14 runs: from 14 s (13 atoms, 75 k-points, light settings) to 2.3 min (13 atoms, 280 k-points, spin-polarised) on 4 vCPUs, summing to 10 min.", "r²SCAN+U single point, 15 runs (spin-polarised): from 11 s (26 atoms, 36 k-points, light settings) to 37 s (13 atoms, 336 k-points) on 16 vCPUs (AMD EPYC), summing to 4.0 min.", "r²SCAN+U search for the lowest filling of the orbitals, 2 runs (spin-polarised, light settings): 21 s (26 atoms, 12 k-points) and 22 s (13 atoms, 18 k-points) on 4 vCPUs.", "r²SCAN+U relaxation (13 atoms, 75 k-points, spin-polarised, 7 steps): 14 s on 16 vCPUs (AMD EPYC).", "r²SCAN+U single point with band energies, 2 runs (26 atoms, 168 k-points, spin-polarised): 44 s (bands at 52 k-points) and 77 s (bands at 158 k-points) on 16 vCPUs (AMD EPYC).", "r²SCAN+U single point with band energies (26 atoms, 168 k-points, bands at 30 k-points, spin-polarised): 4.5 min on 4 vCPUs (Intel Xeon Platinum 8375C).", "Together these used 2.7 vCPU-hours."]}}